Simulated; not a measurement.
{"formula": "PdH", "space_group": "Fm-3m", "property": "relaxed structure and ground state", "method": {"name": "rVV10", "program": "VASP 6.6.1", "in_general": "The crystal is relaxed with density functional theory in VASP, a plane-wave PAW code, using rVV10, a nonlocal van der Waals functional, with spin. DFT starts from a learned potential's guess (PET-MAD or PET-OMat) where that lies near the starting structure, and from the starting structure too where the guess goes far. A few collinear magnetic orders are tried wherever a moment survives, and the relaxation keeps the starting symmetry unless such an order lowers it. All this is at 0 K, for perfectly ordered crystals, without zero-point energy, spin–orbit coupling or a Hubbard U. VASP gives the energies, forces and stresses, and our own optimiser moves the atoms and the cell, with the stress corrected for the finite cutoff."}, "structure": {"cell": {"a": 4.169}, "sites": [["Pd", "4a", 0, 0, 0], ["H", "4b", 0.5, 0.5, 0.5]], "relaxed_in": "rVV10", "starting_structure": "a measured one from the Crystallography Open Database", "before_relaxation": {"space_group": "Fm-3m", "cell": {"a": 4.085}, "sites": [["Pd", "4a", 0, 0, 0], ["H", "4b", 0.5, 0.5, 0.5]]}}, "values": {"volume_Å3_per_atom": 9.06, "density_g_per_cm3": 9.85, "formation_energy_eV_per_atom": -0.011, "band_gap_eV": 0.0, "magnetic_order": "none"}, "measured": ["Measured at an unlisted temperature: a = 4.085 Å (Schirber and Morosin, Physical Review B 12, 117, 1975; COD 1539199). The relaxed volume is 6.3% larger."], "notes_on_the_results": {"notes": ["Relaxed PdH: space group Fm-3m, 2 atoms in the primitive cell, 9.06 Å³ per atom, 9.85 g/cm³", "Neighbours: Pd has 6 H at 2.08 Å and 12 Pd at 2.95 Å [PdH₆ octahedron]. H has 6 Pd at 2.08 Å.", "Formation energy: −0.011 eV per atom, from fcc Pd (space group Fm-3m, ferromagnetic in rVV10, unlike the real metal) and H₂ molecules.", "Magnetism: no moments. No lower state came from starting with parallel spins.", "Band gap (rVV10): none, so it is a metal. The density of states at the Fermi level, averaged over about 0.1 eV, is 0.25 per eV per atom."]}, "run_times": {"this_calculation": ["VASP, rVV10 single point, 3 runs (2 atoms, light settings): from 13 s (13×13×13 k-mesh, spin-polarised) to 28 s (6×6×6 k-mesh, spin-polarised) on 16 vCPUs, summing to 60 s.", "The learned potential PET-OMat, finite-difference Hessian to precondition DFT's relaxation, 2 runs (2 atoms): 8 to 9 s each on 4 vCPUs (Intel Xeon).", "VASP, rVV10 relaxation, 2 runs (2 atoms, 3 steps): 38 s (18×18×18 k-mesh) and 39 s (14×14×14 k-mesh) on 16 vCPUs.", "VASP, rVV10 single point with band energies (2 atoms, 13×13×13 k-mesh, bands at 199 k-points): 25 s on 16 vCPUs (AMD EPYC).", "Together these used 44 vCPU-minutes."]}}